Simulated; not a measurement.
{"formula": "Th6TcIn2", "space_group": "P-62m", "property": "relaxed structure and formation energy", "method": {"name": "r²SCAN", "program": "our DFT code", "known_error": "On alloys and other crystals with few anions or none in our tests, it missed measured formation enthalpies by 0.05 eV per atom and volumes by 1.5% on average. Its competing phases and elements may have used any of our builds. Put on one zero, their energies agreed within 0.13 meV per atom in nine of ten, but about one magnetic run in fifty ended in another state."}, "notes": ["A learned potential took the relaxation's first steps, and DFT finished it. No distortion of lower symmetry was looked for, except any that an order of spins or orbitals brings, so the crystal may be unstable against one.", "The values with spin–orbit coupling rest on a further run, with no atom moved. All the others leave it out. In our tests on ThN and ThTe, the coupling raised the formation energy by 0.01 eV per atom in our DFT code, but by 0.06 and 0.03 in VASP.", "The hull is built from a list of measured and predicted phases of these elements, in the same method. Most of those were relaxed by a learned potential and then loosely by DFT, which in a few left the potential's cell as it was.", "In our tests the cohesive energies of 22 transition metals missed by 0.4 eV per atom on average, and a compound carries its elements' errors in proportion.", "In our tests the cohesive energies of Th to Cm missed by up to 1 eV per atom.", "The density takes Tc's mass number as 98.", "The states at the Fermi level are averaged over about 0.1 eV.", "A label such as Th1 counts that element's sites, in the structure's order.", "The formation energy is relative to fcc Th, hcp Tc and tetragonal In.", "Our list of phases has no other structure of this formula, so none was compared."], "values": {"formation_energy_eV_per_atom": -0.265, "energy_above_hull_meV_per_atom": 0, "cohesive_energy_eV_per_atom": 5.45, "band_gap_eV": 0.0, "states_at_fermi_level_per_eV_per_atom": 0.83, "unenhanced_sommerfeld_coefficient_mJ_per_K2_per_mol_of_atoms": 1.95, "density_g_per_cm3": 10.92, "volume_Å3_per_atom": 29.05, "magnetic_order": "none", "formation_energy_with_spin_orbit_eV_per_atom": -0.273, "band_gap_with_spin_orbit_eV": 0.0, "states_at_fermi_level_with_spin_orbit_per_eV_per_atom": 0.82, "dimensions_of_bonding": 3, "is_polar": false, "nearest_neighbours_Å": {"Th–Tc": 2.89, "Th–In": 3.33}, "neighbours": {"Th1": "4 In at 3.33 Å, 1 Tc at 3.51 Å and 8 Th (4 at 3.61, 2 at 3.75 and 2 at 3.82 Å)", "Th2": "2 Tc at 2.89 Å (83° apart), 2 In at 3.43 Å and 10 Th (4 at 3.61, 4 at 3.75 and 2 at 3.82 Å)", "Tc": "9 Th (6 at 2.89 and 3 at 3.51 Å)", "In": "9 Th (6 at 3.33 and 3 at 3.43 Å)"}, "shortest_distances_of_other_pairs_Å": {"Tc–Tc": 3.82, "In–In": 3.82}, "lowest_mixture_of_other_formulas": [{"formula": "Th3In", "space_group": "Pm-3m", "share_of_atoms": 0.37, "formation_energy_eV_per_atom": -0.22, "structure_is_from": "the Materials Project"}, {"formula": "Th7Tc3", "space_group": "P6_3mc", "share_of_atoms": 0.37, "formation_energy_eV_per_atom": -0.19, "structure_is_by_analogy": true}, {"formula": "ThIn", "space_group": "Pbcm", "share_of_atoms": 0.259, "formation_energy_eV_per_atom": -0.416}], "energy_above_that_mixture_meV_per_atom": -5}, "structure": {"cell": {"a": 8.891, "c": 3.819}, "sites": [["Th", "3f", 0.3942, 0, 0], ["Th", "3g", 0.7567, 0, 0.5], ["Tc", "1a", 0, 0, 0], ["In", "2d", "1/3", "2/3", 0.5]], "relaxed_in": "r²SCAN", "before_relaxation": {"source": "a calculated one from the Open Quantum Materials Database", "space_group": "P-62m", "cell": {"a": 8.91, "c": 3.808}, "sites": [["Th", "3f", 0.3934, 0, 0], ["Th", "3g", 0.755, 0, 0.5], ["Tc", "1a", 0, 0, 0], ["In", "2d", "1/3", "2/3", 0.5]]}}, "notes_on_the_results": {"notes": ["Technetium and thorium have no stable isotopes, so this crystal is radioactive.", "No lower state came from starting with parallel or opposed spins."]}, "run_times": {"relaxation_and_ground_state": ["The learned potential PET-MAD, first guess at the structure, which DFT may not use (9 atoms): 12 s on 4 vCPUs (Intel Xeon).", "Our DFT code, r²SCAN single point, 10 runs (9 atoms): from 15 s (160 k-points, light settings) to 71 s (144 k-points, spin-polarised, light settings) on 4 vCPUs (Intel Xeon), summing to 6.1 min.", "Our DFT code, r²SCAN single point, 2 runs (18 atoms, spin-polarised, light settings): 30 s (80 k-points) and 47 s (72 k-points) on 16 vCPUs (Intel Xeon).", "Our DFT code, r²SCAN relaxation, 2 runs (9 atoms): 18 s (468 k-points, 3 steps) and 26 s (250 k-points, 5 steps) on 16 vCPUs (Intel Xeon).", "Our DFT code, r²SCAN single point with band energies (9 atoms, 250 k-points, bands at 108 k-points): 28 s on 16 vCPUs (Intel Xeon).", "Our DFT code, r²SCAN single point with density of states (9 atoms, 128 k-points, 1,024-point k-mesh for the density of states): 53 s on 4 vCPUs (Intel Xeon).", "Our DFT code, r²SCAN+SOC single point with density of states (9 atoms, 128 k-points, 1,024-point k-mesh for the density of states): 77 s on 16 vCPUs (Intel Xeon).", "Together these used 89 vCPU-minutes."]}}